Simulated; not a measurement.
{"formula": "Zr5Mn4Cu", "space_group": "P4/mmm", "property": "electric field gradients and quadrupole couplings", "method": {"name": "r²SCAN", "program": "dft", "known_error": "In our tests on 74 crystals, none a known magnet or with a U, 83 quadrupole couplings lay typically 10% from the measured ones, but small ones can be far off, and in four salts with nearly degenerate d orbitals Fe's Mössbauer splittings were mostly 1.6 to 3 times too large."}, "notes": ["The gradients are for atoms at rest. Vzz is the tensor's principal value of largest size. A coupling is the size of eQVzz/h, for the isotope's tabulated quadrupole moment Q (Stone, IAEA, INDC(NDS)-0833, 2021). A site's number counts its element's sites in the structure's order.", "The gradients are those of the magnetic state, whose order, uneven filling of the orbitals or slight distortion can give a site a gradient or an asymmetry that the structure's symmetry forbids. Where it makes a site's atoms differ, the largest is given. An NQR line leaves out the hyperfine field of that order, which would split it.", "The remaining notes are on the crystal's structure and ground state.", "r²SCAN can give a metal moments that are too large, or that the real one lacks, and can choose the wrong order.", "r²SCAN's large moments on Mn made several metals' volumes over 5% too large in our tests."], "caution": "Some of these results are doubtful; see the notes after them.", "structure": {"cell": {"a": 3.144, "c": 18.923}, "sites": [["Zr", "1a", 0, 0, 0], ["Zr", "2g", 0, 0, 0.206], ["Zr", "2g", 0, 0, 0.4073], ["Mn", "2h", 0.5, 0.5, 0.1011], ["Mn", "2h", 0.5, 0.5, 0.3085], ["Cu", "1d", 0.5, 0.5, 0.5]], "relaxed_in": "r²SCAN", "starting_structure": "a guess, made by putting other elements into a known structure and scaling its cell"}, "values": {"sites": {"Zr1": {"Vzz_1e21_V_per_m2": 0.23, "asymmetry": 0.0, "isotope": "91Zr", "quadrupole_coupling_size_MHz": 0.999, "highest_NQR_line_MHz": 0.3}, "Zr2": {"Vzz_1e21_V_per_m2": -3.23, "asymmetry": 0.0, "isotope": "91Zr", "quadrupole_coupling_size_MHz": 13.7, "highest_NQR_line_MHz": 4.12}, "Zr3": {"Vzz_1e21_V_per_m2": -1.27, "asymmetry": 0.0, "isotope": "91Zr", "quadrupole_coupling_size_MHz": 5.42, "highest_NQR_line_MHz": 1.63}, "Mn1": {"Vzz_1e21_V_per_m2": -1.01, "asymmetry": 0.0, "isotope": "55Mn", "quadrupole_coupling_size_MHz": 8.1, "highest_NQR_line_MHz": 2.43}, "Mn2": {"Vzz_1e21_V_per_m2": -1.11, "asymmetry": 0.0, "isotope": "55Mn", "quadrupole_coupling_size_MHz": 8.85, "highest_NQR_line_MHz": 2.65}, "Cu": {"Vzz_1e21_V_per_m2": -1.35, "asymmetry": 0.0, "Vzz_axis": "along c", "isotope": "63Cu", "quadrupole_coupling_size_MHz": 7.18, "highest_NQR_line_MHz": 3.59}}}, "ground_state": {"method": "r²SCAN", "program": "dft", "energy_above_hull_meV_per_atom": 103, "magnetic_order": "antiferromagnetic"}, "notes_on_the_results": {"notes": ["At Cu, a coarser mesh of k-points changes the gradient by 8%.", "By Löwdin's projections, Cu's d orbitals hold 9.66 electrons, and dxy + dx²−y² − (dxz + dyz)/2 − dz² is −0.01, with z along the axis of Vzz. These counts move charge from anions to cations, so they compare only between sites with like neighbours, and to about 0.03 electron. A positive imbalance makes Vzz more positive, but uneven p orbitals, which aren't counted, often outweigh it.", "At Zr1, Zr2, Zr3, Mn1 and Mn2, a coarser mesh of k-points may change the gradient by up to a quarter, or by 0.04 × 10²¹ V/m² where it is small.", "The remaining notes are on the crystal's structure and ground state.", "The crystal's relaxation moved far from the starting structure."]}, "run_times": {"this_property": ["r²SCAN single point with electric field gradients, 2 runs (20 atoms, spin-polarised): 47 s (242 k-points) and 77 s (512 k-points) on 16 vCPUs (AMD EPYC).", "r²SCAN single point (20 atoms, 242 k-points, spin-polarised): 64 s on 16 vCPUs (AMD EPYC).", "Together these used 50 vCPU-minutes."]}}